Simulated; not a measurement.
{"title": "InCH₃(g) → InCH₃*, on InSb(110)", "sort": "adsorption of a growth species", "process": "epitaxy on InSb from the vapour, or its doping, pretreatment or contamination", "equation": "InCH₃(g) → InCH₃*", "surface": "InSb(110): unreconstructed, and the face of cleavage rather than the usual one of growth. It is clean. In the equation, * marks a group on the surface.", "molecules": ["monomethylindium"], "series": [{"series": "adsorption of a growth species, as the crystal changes (reaction: InCH₃(g) → InCH₃*; face: (110); cover: none)", "what_changes": "the crystal", "here": "InSb"}, {"series": "adsorption of a growth species, as the reaction changes (crystal: InSb; face: (110); cover: none)", "what_changes": "the reaction", "here": "InCH₃(g) → InCH₃*"}], "method": {"slab": "The slab has 5 atomic layers, and was built at the bulk's r²SCAN+rVV10 lattice constants. Its lowest layer is held, as is the underside's ending of H. The top's reconstruction and cover were chosen, and weren't tested against others. For this record DFT relaxed all but the 24 held atoms of the slab's 72 (In₃₀Sb₃₀H₁₂), in a periodic cell of 13.83 by 13.04 Å at 90° (1.80 nm²) that is 27.5 Å high.", "dft": "Plane-wave PAW DFT in our DFT code, with a cutoff of 510 eV (around which the plane waves fade out), a 2×2 mesh of k-points shifted from Γ by 0.5 and 0.5 of a step, Gaussian smearing of 0.02 eV and a dipole correction. Each gas is one molecule in a box, at the same cutoff. Structures were converged on r²SCAN+rVV10's own forces, to 0.03 eV/Å unless a doubt says otherwise, by our optimiser, in which a learned potential only chooses the next point. Each energy is then a single point with a search for lower electronic states, magnetic ones included. The values in HSE06-D3(BJ), rev-vdW-DF2, RPBE and ωB97M-V are such single points on r²SCAN+rVV10's structures, and not those methods' own minima or saddles. RPBE has no dispersion term, so can put a state that dispersion binds, as it does a large adsorbed molecule, far too high.", "search": "Where a state's sites or forms were searched, that was done with the potential PET-MAD (PET-MAD-S 1.6, learned from r²SCAN without spin), with D3(BJ) added. DFT relaxed the lowest few, and its lowest is given, passing over any that were seen to have split or swapped atoms. A lower form may exist."}, "known_errors": ["This sort of step hasn't been checked against measurements. Where 17 of our saddles' energies from the gas were set against experiments, mostly for small molecules on silicon and metals, r²SCAN+rVV10 was off by 0.38 eV on average (70% of their mean size), and too low in 16. On the same structures the error was 0.30 eV (55%) in rev-vdW-DF2, 0.28 eV (51%) in RPBE.", "On our structures, mostly of non-metals, VASP's single points repeated 133 of r²SCAN+rVV10's barriers to 0.008 eV on average (1% of their mean size), and 159 reaction energies to 0.012 eV (1%). A finer k-mesh moved such values by under 0.01 eV on average (under 1%), and by 0.17 eV at most.", "Energies are electronic ones, extrapolated to no smearing, with no zero-point, thermal or entropy terms and no spin–orbit coupling. They hold for this slab and coverage, and the slab's size wasn't varied for this case."], "values": [{"quantity": "adsorption energy", "definition": "The energy with the molecule in the lowest place that was found, less that of the surface and the molecule apart, so it's negative where it binds. No path from the gas was calculated.", "eV": {"r²SCAN+rVV10": -1.68, "HSE06-D3(BJ)": -1.73, "rev-vdW-DF2": -1.41, "RPBE": -0.93, "ωB97M-V": -1.4}, "agreement": "The slab's 4 methods with dispersion agree on the sign, and span 0.33 eV, or 20% of r²SCAN+rVV10's value. RPBE, without dispersion, has the same sign as r²SCAN+rVV10."}], "states": {"about": "All of these are r²SCAN+rVV10's, unless a key names another method. An atom's number is its place in the cell, and a bonded neighbour is any atom within about 1.3 times the sum of the covalent radii, which at a saddle can be a mere contact. A slab's gap and edges are those of the whole thin slab at its k-points, surface states and underside included, so they aren't the material's own. Those points omit Γ, so they can overstate even the slab's gap, and serve only to compare states. Where a molecule has no bound empty level, its LUMO is a state of its box. The dipole is the whole cell's, and is positive where its positive end is on top.", "each": [{"state": "the surface", "formula": "In₃₀Sb₃₀H₁₂", "forms_relaxed_by_dft": 1, "gap_eV": {"r²SCAN+rVV10": 1.44, "HSE06-D3(BJ)": 1.75}, "band_edges_from_the_vacuum_eV": {"r²SCAN+rVV10": {"highest_filled": -5.04, "lowest_empty": -3.59}, "HSE06-D3(BJ)": {"highest_filled": -5.16, "lowest_empty": -3.41}}, "dipole_e_Å": 0.25}, {"state": "InCH₃ in the gas", "formula": "InCH₃", "bonded_neighbours_Å": {"In1": "C2 2.23", "C2": "H4 1.09, H5 1.09, H3 1.09, In1 2.23"}, "bader_charges_e": {"In1": 0.51, "C2": -0.44}, "homo_lumo_gap_eV": {"r²SCAN+rVV10": 2.76, "HSE06-D3(BJ)": 3.22}}, {"state": "InCH₃ on the surface", "formula": "In₃₁Sb₃₀CH₁₅", "forms_relaxed_by_dft": 3, "bonded_neighbours_Å": {"In73": "C74 2.18, In3 2.89, Sb5 3.28, Sb6 3.28", "C74": "H76 1.09, H77 1.09, H75 1.09, In73 2.18"}, "bader_charges_e": {"In73": 0.62, "C74": -0.37}, "gap_eV": {"r²SCAN+rVV10": 1.31, "HSE06-D3(BJ)": 1.58}, "band_edges_from_the_vacuum_eV": {"r²SCAN+rVV10": {"highest_filled": -4.89, "lowest_empty": -3.58}, "HSE06-D3(BJ)": {"highest_filled": -5.02, "lowest_empty": -3.44}}, "dipole_e_Å": 0.4, "positions_Å": "In3 9.22 0.02 16.57; Sb5 7.02 4.46 16.81; Sb6 11.42 4.46 16.81; In73 9.22 2.44 18.15; C74 9.21 3.46 20.07; H75 10.08 3.14 20.65; H76 9.24 4.54 19.92; H77 8.30 3.20 20.61"}]}, "run_times": ["relaxations with the learned potential PET-MAD and D3(BJ) (77 atoms): 83 s on 8 vCPUs (AMD EPYC).", "r²SCAN+rVV10 relaxation in our DFT code, with the learned potential PET-MAD choosing the steps, 4 runs (72 to 77 atoms): 92 to 254 s each on 16 vCPUs (AMD EPYC, Intel Xeon).", "r²SCAN+rVV10 single point in our DFT code, with a search for lower electronic states, 4 runs (72 to 77 atoms): 241 to 303 s each on 16 vCPUs (AMD EPYC 9755, Intel Xeon 6975P-C).", "rev-vdW-DF2 single point in our DFT code, with a search for lower electronic states, 2 runs (72 to 77 atoms): 121 to 145 s each on 16 vCPUs (AMD EPYC, Intel Xeon).", "RPBE single point in our DFT code, with a search for lower electronic states, 2 runs (72 to 77 atoms): 193 to 313 s each on 16 vCPUs (AMD EPYC, Intel Xeon).", "HSE06-D3(BJ) single point in our DFT code, with a search for lower electronic states, 2 runs (72 to 77 atoms): 29 to 31 s each on one H100.", "ωB97M-V single point in our DFT code, with a search for lower electronic states, 2 runs (72 to 77 atoms): 89 to 100 s each on one H100.", "r²SCAN+rVV10 relaxation of a molecule in our DFT code, with the learned potential PET-MAD choosing the steps (5 atoms): 15 s on 8 vCPUs (AMD EPYC).", "r²SCAN+rVV10 single point of a molecule in our DFT code, with a search for lower electronic states (5 atoms): 22 s on 8 vCPUs (AMD EPYC).", "rev-vdW-DF2 single point of a molecule in our DFT code, with a search for lower electronic states (5 atoms): 11 s on 8 vCPUs (AMD EPYC).", "RPBE single point of a molecule in our DFT code, with a search for lower electronic states (5 atoms): 6 s on 8 vCPUs (AMD EPYC).", "HSE06-D3(BJ) single point of a molecule in our DFT code, with a search for lower electronic states (5 atoms): 13 s on 8 vCPUs (AMD EPYC).", "ωB97M-V single point of a molecule in our DFT code, with a search for lower electronic states (5 atoms): 35 s on 8 vCPUs (AMD EPYC)."]}